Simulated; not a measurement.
{"formula": "YAuIn", "space_group": "P6_3/mmc", "property": "electric field gradients and quadrupole couplings", "method": {"name": "r²SCAN", "program": "dft", "known_error": "These runs use's own PAW data, which differ from the ground state's."}, "notes": ["The gradients are for atoms at rest. Vzz is the tensor's principal value of largest size. A coupling is the size of eQVzz/h, for the isotope's tabulated quadrupole moment Q (Stone, IAEA, INDC(NDS)-0833, 2021).", "Spin–orbit coupling is left out, which can move the gradients at and beside Au and In. In our tests it moved some heavy elements' by next to nothing, and Bi's in Bi₂Se₃ by over half."], "caution": "Some of these results are doubtful; see the notes after them.", "values": {"sites": {"Y": {"Vzz_1e21_V_per_m2": 0.28, "asymmetry": 0.0}, "Au": {"Vzz_1e21_V_per_m2": -6.72, "asymmetry": 0.0, "Vzz_axis": "along c (towards a neighbouring Y)", "isotope": "197Au", "quadrupole_coupling_size_MHz": 88.9, "highest_NQR_line_MHz": 44.4}, "In": {"Vzz_1e21_V_per_m2": 3.06, "asymmetry": 0.0, "isotope": "115In", "quadrupole_coupling_size_MHz": 57.0, "highest_NQR_line_MHz": 9.51}}}, "structure": {"cell": {"a": 5.046, "c": 6.218}, "sites": [["Y", "2c", "1/3", "2/3", 0.25], ["Au", "2d", "1/3", "2/3", 0.75], ["In", "2a", 0, 0, 0]], "relaxed_in": "r²SCAN", "starting_structure": "a calculated one from the Alexandria database"}, "ground_state": {"method": "r²SCAN", "program": "dft", "energy_above_hull_meV_per_atom": 79, "magnetic_order": "none"}, "notes_on_the_results": {"notes": ["At Au, a coarser mesh of k-points changes the gradient by 6%.", "By Löwdin's projections in the DFT code, Au's d orbitals hold 9.58 electrons, and dxy + dx²−y² − (dxz + dyz)/2 − dz² is −0.02, with z along the axis of Vzz. These counts move charge from anions to cations, so they compare only between sites with like neighbours, and to about 0.03 electron. A positive imbalance makes Vzz more positive, but uneven p orbitals, which aren't counted, often outweigh it.", "The gradient at Au is less sure than the known error says. Those of linear gold(I) were 11 to 38% too small, and those of square-planar gold(III) up to 1.9 mm/s off, most of all where the measured one is near zero.", "At Y and In, a coarser mesh of k-points may change the gradient by up to a quarter, or by 0.04 × 10²¹ V/m² where it is small.", "The remaining notes are on the crystal's structure and ground state.", "The crystal lies 79 meV per atom above another structure of this formula, a measured one (COD 1510198) in space group P-62m."]}, "run_times": {"this_property": ["r²SCAN single point with electric field gradients (6 atoms, 3,328 k-points): 56 s on 4 vCPUs (Intel Xeon).", "r²SCAN single point with electric field gradients on a coarser k-mesh as a check (6 atoms, 1,690 k-points): 19 s on 4 vCPUs (Intel Xeon).", "r²SCAN single point (6 atoms, 800 k-points): 26 s on 4 vCPUs (Intel Xeon).", "Together these used 6.7 vCPU-minutes."]}}